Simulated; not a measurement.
{"formula": "Ca3Ga2O6", "space_group": "I4/mmm", "property": "phonon spectrum", "method": {"name": "harmonic phonons by finite displacements in r²SCAN", "program": "Our DFT code for the forces and phonopy 4.13 for the interpolation, with our own scripts for the force constants and sums", "known_error": "In our tests of r²SCAN, 11 of 136 crystals with a measured structure had an imaginary mode, and in 7 crystals whose lowest mode was at 20i to 73i cm⁻¹, VASP's lay within 9 cm⁻¹ of it."}, "notes": ["The force constants are from frozen waves at 4 distinct wavevectors, on a superlattice that is at least 7 Å across.", "The LO–TO splitting is from Born charges and ε∞ found by perturbation theory in our DFT code with r²SCAN.", "The optical frequencies at Γ are without the shift of the longitudinal modes.", "The zone's boundary is listed only where a wave doubles the cell.", "The dispersion's lines are in the reciprocal axes of the conventional cell, and run from Γ up to the wave that doubles the primitive cell. A point with * is interpolated, which is least sure for the lowest branches, and can make a real mode imaginary. At ζ = 0 the longitudinal modes have their shift for that direction. On a superlattice under 10 Å across, a low mode with * can be off by half or more, as one was in our test of HfVGe.", "A negative frequency is an imaginary one.", "Wavevectors q are in the reciprocal axes of the conventional cell.", "The remaining notes are on the crystal's structure and ground state.", "The gap in r²SCAN is typically 20 to 30% too narrow, by our tests."], "caution": "Some of these results are doubtful; see the notes after them.", "values": {"has_imaginary_modes": true, "most_imaginary_frequency_cm-1": -81, "most_imaginary_at": "q = (1/2, 1/2, 0)", "highest_frequency_cm-1": 773, "optical_frequencies_at_gamma_cm-1": [90, 90, 93, 93, 133, 133, 155, 176, 176, 183, 211, 234, 234, 253, 253, 260, 284, 290, 312, 312, 314, 314, 374, 471, 634, 634, 639, 639, 701, 701], "highest_longitudinal_frequency_at_gamma_cm-1": 768, "frequencies_at_zone_boundary_cm-1": {"q = (1/2, 1/2, 0)": [-81, -33, -33, 89, 91, 100, 116, 134, 166, 174, 186, 188, 227, 228, 242, 266, 267, 312, 314, 320, 326, 345, 346, 365, 378, 379, 391, 482, 514, 637, 638, 763, 769], "q = (1/2, 0, 1/2)": [-31, 104, 119, 120, 148, 163, 165, 167, 167, 171, 192, 216, 229, 230, 248, 254, 270, 305, 308, 334, 348, 353, 358, 379, 385, 429, 471, 622, 626, 626, 633, 708, 722], "q = (0, 0, 1)": [60, 60, 64, 64, 100, 100, 113, 113, 119, 130, 153, 207, 207, 212, 212, 249, 257, 257, 261, 280, 312, 312, 314, 314, 327, 465, 499, 634, 634, 639, 639, 701, 768]}, "dispersion_cm-1": {"(ζ, 0, 0)": {"ζ = 0": [0, 0, 0, 90, 90, 93, 133, 133, 155, 162, 176, 183, 204, 211, 234, 234, 253, 253, 260, 284, 290, 312, 314, 314, 374, 463, 471, 634, 634, 639, 701, 701, 724], "ζ = 1/2*": [-33, 107, 119, 120, 141, 160, 163, 167, 168, 188, 192, 205, 229, 230, 243, 259, 276, 306, 306, 324, 353, 358, 362, 368, 389, 429, 471, 621, 626, 627, 633, 708, 722], "ζ = 7/12*": [-48, 106, 116, 119, 146, 156, 157, 164, 168, 188, 194, 208, 224, 236, 249, 255, 260, 296, 306, 313, 350, 355, 365, 372, 384, 435, 466, 622, 627, 628, 633, 705, 728], "ζ = 1": [60, 60, 64, 64, 100, 100, 113, 113, 119, 130, 153, 207, 207, 212, 212, 249, 257, 257, 261, 280, 312, 312, 314, 314, 327, 465, 499, 634, 634, 639, 639, 701, 768]}, "(ζ, ζ, 0)": {"ζ = 0": [0, 0, 0, 90, 90, 93, 133, 133, 155, 162, 176, 183, 204, 211, 234, 234, 253, 253, 260, 284, 290, 312, 314, 314, 374, 463, 471, 634, 634, 639, 701, 701, 724], "ζ = 1/4*": [78, 97, 98, 108, 109, 111, 133, 142, 154, 181, 206, 216, 230, 238, 245, 256, 273, 276, 293, 305, 308, 322, 328, 351, 424, 443, 497, 530, 533, 639, 657, 743, 765], "ζ = 1/2": [-81, -33, -33, 89, 91, 100, 116, 134, 166, 174, 186, 188, 227, 228, 242, 266, 267, 312, 314, 320, 326, 345, 346, 365, 378, 379, 391, 482, 514, 637, 638, 763, 769]}, "(0, 0, ζ)": {"ζ = 0": [0, 0, 0, 90, 90, 93, 93, 133, 133, 155, 176, 176, 183, 234, 234, 253, 253, 260, 275, 284, 292, 312, 312, 314, 314, 471, 497, 634, 634, 639, 639, 701, 768], "ζ = 1/2*": [32, 32, 65, 82, 82, 97, 97, 122, 122, 154, 167, 189, 189, 227, 227, 255, 255, 259, 261, 279, 312, 312, 314, 314, 315, 468, 498, 634, 634, 639, 639, 701, 768], "ζ = 1": [60, 60, 64, 64, 100, 100, 113, 113, 119, 130, 153, 207, 207, 212, 212, 249, 257, 257, 261, 280, 312, 312, 314, 314, 327, 465, 499, 634, 634, 639, 639, 701, 768]}}, "density_of_states": {"bin_width_cm-1": 40, "percent_of_modes": [1, 2, 10, 11, 7, 11, 11, 8, 9, 5, 2, 4, 2, 1, 1, 5, 3, 1, 3, 2], "percent_imaginary": 1.1}, "mean_frequency_cm-1": null, "zero_point_energy_meV_per_atom": null, "vibrational_entropy_J_per_K_mol_atoms": null, "isochoric_heat_capacity_J_per_K_mol_atoms": null}, "structure": {"cell": {"a": 3.766, "c": 18.958}, "sites": [["Ca", "2a", 0, 0, 0], ["Ca", "4e", 0, 0, 0.1821], ["Ga", "4e", 0, 0, 0.3977], ["O", "4e", 0, 0, 0.2999], ["O", "8g", 0, 0.5, 0.0818]], "relaxed_in": "r²SCAN", "starting_structure": "a calculated one from the Open Quantum Materials Database"}, "ground_state": {"method": "r²SCAN", "program": "our DFT code", "energy_above_hull_meV_per_atom": 68, "magnetic_order": "none"}, "notes_on_the_results": {"notes": ["There are imaginary modes at 2 of the 4 wavevectors that were calculated. The lowest calculated mode is 81i cm⁻¹ at q = (1/2, 1/2, 0). It has 83% of its kinetic energy on O and 16% on Ca. O moves furthest. So the crystal would distort at 0 K, unless zero-point motion prevents it. Heat can make such a structure stable, which harmonic phonons can't show.", "The sums over the modes don't count as values, since they need every mode to be real. With every imaginary mode, which is 1.1% of all, taken as a real one of the same size, the sums over the zone give a mean frequency of 311 cm⁻¹, a zero-point energy of 57.8 meV per atom, and at 298 K an entropy of 22.9 and a heat capacity of 20.2 J/(K·mol of atoms)."]}, "run_times": {"this_property": ["Our DFT code, r²SCAN single point, 11 runs (11 atoms, 200 k-points): 10 to 28 s each on 4 vCPUs (AMD EPYC), summing to 4.0 min.", "Our DFT code, r²SCAN single point, 23 runs (22 atoms, 100 k-points): 13 to 24 s each on 16 vCPUs (AMD EPYC), summing to 6.5 min.", "Our DFT code, r²SCAN DFPT permittivity and Born charges with their ground state (11 atoms, 72 k-points, further k-points of its own for the field's response): 20 s on 4 vCPUs (AMD EPYC).", "phonopy, phonon spectrum and thermal properties from given force constants (11 atoms): 3 s on 4 vCPUs (AMD EPYC).", "phonopy, phonon density of states from given force constants (11 atoms): 2 s on 4 vCPUs (AMD EPYC).", "phonopy, phonon dispersion from given force constants (11 atoms): 1 s on 4 vCPUs (AMD EPYC).", "Together these used 2.0 vCPU-hours."]}}